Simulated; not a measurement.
{"property": "capture of carriers at a defect's level", "host": "zinc-blende GaAs", "formula": "GaAs", "space_group": "F-43m", "defect": "an interstitial Ta", "symbol": "Ta_i", "level": "(+2/+1)", "series": ["Capture at the levels of Ta_i in zinc-blende GaAs", "Capture at the (+2/+1) level of Ta_i in zinc-blende GaAs, alone and with a neighbouring defect", "Capture at the (+2/+1) level of interstitials in zinc-blende GaAs", "Capture at the (+2/+1) level of interstitial Ta, in several hosts"], "method": "Every value is calculated by DFT, and not measured, in our plane-wave PAW DFT code. Each is under its method's name: the screened hybrid HSE06; DD-r²SCAN, which is r²SCAN with a share of 1/ε∞ = 0.086 of unscreened exact exchange; the middle-range hybrid HISS; or plain r²SCAN, whose gap is too narrow. The cell has 216 sites, on r²SCAN's lattice, with one mean-value k-point and smooth cutoffs centred on 300 eV (HSE06 and HISS) and 360 eV (DD-r²SCAN and r²SCAN). The defect's runs and the band edges take large frozen cores for As. Each charge's start came from a search of many sites, shapes and spins in r²SCAN and HSE06. HSE06 relaxed those starts. To find two states that a downhill path joins, one charge's structure is then given the other charge and relaxed. Each method relaxed both states at those spins, and followed each along the line through the minima, with closed shells kept unpolarised. Lower electronic states were searched for at both minima's structures, and not at the other points. The points take a looser SCF tolerance than the default, which moved a test's energy by under 0.2 meV. Where the carrier leaves its orbital on the defect, the difference of the two curves is extended as a straight line. Levels have Kumagai and Oba's correction (Phys. Rev. B 89, 195205), and count from that method's own band edges. The ions beyond the cell are added, as a second vibration that a point charge displaces, to the relaxation energies, Huang–Rhys factors, light, barriers and cross-sections. Cross-sections follow Alkauskas, Yan and Van de Walle (Phys. Rev. B 90, 075202), on each method's anharmonic curves. All take HSE06's electron–phonon coupling with the bands within 26 meV of the edge, uncorrected for the cell's charge, and a point charge's Sommerfeld factor at HSE06's harmonic mean mass. That analysis is by our own code. There is no spin–orbit coupling, dispersion term, vibrational entropy or narrowing of the gap by vibrations.", "lab_check": {"result": "This kind missed most of the marks that were set before it was compared with measurements. Only its levels passed. The figures are HSE06's, mostly for Si, Ge and GaN, and no gate oxide or silicon nitride was checked.", "levels": "Passed in HSE06 and DD-r²SCAN, and missed in the other two. 55 of 57 were found, and missed by 0.13 eV on average (10% of the gap), and by up to 0.67. DD-r²SCAN's missed by 0.13, HISS's by 0.18 and r²SCAN's by 0.28. Differences within a host missed by 0.14 eV, which is 90% of their mean size, though those over 0.2 eV had the right sign in 93% of pairs. The only three in oxides (Ga₂O₃ and ZnO) were all about 0.4 eV too shallow (34 to 71% of their depth). HSE06's gaps of GaN and AlN are 8% too narrow, and the other hybrids' 5 to 16% too wide. Oxides' gaps may be further off.", "relaxation_energies": "Missed. 20 were too large by 0.17 eV on average (53% of the measured mean), as an offset and not a factor, and the other hybrids' were larger still. In GaN about 0.07 eV of that comes from how the measured ones are defined. Changes within a host were good to 28%, and those over 0.1 eV had the right sign in 96% of pairs. Ten phonon energies were 37% too low, largely as they leave out the ions beyond the cell.", "light": "Missed. All 16 energies were too low, by 0.45 eV on average (17%; DD-r²SCAN's missed by 12% and HISS's by 11%) and by up to 1.3 in ZnO, though changes over 0.2 eV within a host all had the right sign. Ten widths in GaN were within 11% on average, but their order was unreliable.", "cross_sections": "Missed badly. 30 of 44 got a value. The 16 that release under three times their relaxation energy were off by a median factor of 10, and by up to 10⁵. The other 14 were off by a median factor of about 6,000, and by up to 10¹⁰ or more, nearly all too low, as were all 7 at attractive centres.", "barriers": "Missed. The cross-sections' own had a value for only 11, which missed by 0.02 eV on average, or as much as their size. Of the 16 classical barriers on the curves, 8 were under 0.1 eV, and the rest were 0.12 to 2.3 eV. So a high barrier or a small cross-section here doesn't show that the real capture is slow."}, "known_error": "A random sample, of 69 levels of 25 defects, was repeated in HSE06 in a cell about twice as large, at one k-point. In gaps over 2 eV the levels moved by 0.3% of the gap on average, the relaxation energies by 1.5% of their mean and the barriers by 5% of theirs. In narrower gaps those were 1.3%, 7% and 27%, the last mostly in a few cases. Cross-sections typically moved under twofold, but at worst by over 10⁵ (in Ge). By the later, fuller set of those repeats, about one in nine distances between the minima, and one in seven Huang–Rhys factors, moved by 10% or more. Searching 26 crossings in all coordinates changed their barriers by about 20% of their mean, and lowered 5 by over 0.1 eV. In a small cell, VASP's HSE06 repeated 172 sums of the two relaxation energies to 0.3% of their mean in the wider gaps, and to 0.5% in the narrower. In one more it ended in another electronic state, and was 55% higher. A barrier that rests on an extended curve is rough. Searching 47 defects again, with three times the random moves, found a state that was over 0.1 eV lower at 5 of their 154 stable charges (3%), all in oxides.", "definitions": "Q is the mass-weighted distance along the straight line from the higher charge's minimum (x = 0) to the lower's (x = 1). A charge's relaxation energy is its energy at the other's structure above its own minimum. Its phonon energy is from the cell's curvature along Q about that minimum, and its Huang–Rhys factor counts the phonons in its relaxation. A barrier on the curves is the least classical energy at which the two states meet, with the carrier at its band's edge. Tunnelling or a crossing off the line can make a real activation energy far lower, and a repulsive centre's field adds to it. Marcus's is (released − λ)²/4λ, for the mean relaxation energy λ, where the two are within twofold. A capture is inverted if it releases more than the final charge's relaxation energy. Light's energies are vertical ones, between the level and that band's edge. They're given where they lie in the gap and both charges keep the carrier on the defect, and don't show that it glows. A width is at half height, for a Gaussian. It takes one vibration along the line for all those in the cell, and so is narrower than they would give wherever soft and stiff ones both take part. A cross-section is for direct capture by many phonons alone, into one final structure, and is the coefficient over √(3kT/m), with the density-of-states mass. It leaves out capture through excited or hydrogen-like states, other vibrations, Auger capture and light, so a real one can be far larger. The carrier is taken to be in its band, though many oxides trap holes by themselves. A host's atom between the sites, with an empty site beside it, has sometimes just swung aside by about 1 Å, with its bonds whole. A small v is a vacancy.", "notes_with_values_in_HSE06_unless_they_name_another_method": ["Some of these results are doubtful; see the notes after them."], "band_gap_eV": {"HSE06": 1.35, "DD-r²SCAN": 1.35, "HISS": 1.72, "r²SCAN": 0.96}, "level_above_valence_band_eV": {"HSE06": 0.88, "DD-r²SCAN": 0.88, "HISS": 1.1, "r²SCAN": 0.65}, "distance_between_the_minima_u½Å": {"HSE06": 2.65, "DD-r²SCAN": 2.55, "HISS": 2.77, "r²SCAN": 2.48}, "longest_move_of_an_atom_Å": {"HSE06": 0.1, "DD-r²SCAN": 0.1, "HISS": 0.11, "r²SCAN": 0.09}, "part_of_each_relaxation_energy_from_ions_beyond_the_cell_eV": 0.01, "states": [{"charge": 2, "net_spin_μB": 3, "structure_in_HSE06": "One Ta lies between the sites, with 4 Ga at 2.68 Å and 6 As at 2.84 Å.", "relaxation_energy_eV": {"HSE06": 0.2, "DD-r²SCAN": 0.19, "HISS": 0.23, "r²SCAN": 0.17}, "phonon_energy_meV": {"HSE06": 14, "DD-r²SCAN": 14, "HISS": 14, "r²SCAN": 14}, "Huang_Rhys_factor": {"HSE06": 14.0, "DD-r²SCAN": 13.0, "HISS": 15.0, "r²SCAN": 12.0}}, {"charge": 1, "net_spin_μB": 2, "structure_in_HSE06": "One Ta lies between the sites, with 4 Ga at 2.52 to 2.70 Å and 6 As at 2.84 to 2.87 Å.", "relaxation_energy_eV": {"HSE06": 0.19, "DD-r²SCAN": 0.19, "HISS": 0.21, "r²SCAN": 0.17}, "phonon_energy_meV": {"HSE06": 16, "DD-r²SCAN": 16, "HISS": 17, "r²SCAN": 16}, "Huang_Rhys_factor": {"HSE06": 11.0, "DD-r²SCAN": 11.0, "HISS": 12.0, "r²SCAN": 10.0}}], "electron_capture": {"reaction": "Ta_i(+2) + e⁻ → Ta_i(+1)", "centre": "attractive", "energy_released_eV": {"HSE06": 0.46, "DD-r²SCAN": 0.47, "HISS": 0.62, "r²SCAN": 0.31}, "barrier_rests_on_an_extended_curve_in": "HSE06, DD-r²SCAN, HISS and r²SCAN", "barrier_on_the_curves_eV": {"HSE06": 0.11, "DD-r²SCAN": 0.11, "HISS": 0.23, "r²SCAN": 0.03}, "Marcus's_barrier_eV": {"HSE06": 0.09, "DD-r²SCAN": 0.11, "HISS": 0.18, "r²SCAN": 0.03}, "emitted_light_eV": {"HSE06": 0.27, "DD-r²SCAN": 0.29, "HISS": 0.41, "r²SCAN": 0.14}, "its_width_at_0_K_eV": {"HSE06": 0.12, "DD-r²SCAN": 0.12, "HISS": 0.12}, "absorbed_light_that_frees_the_carrier_eV": {"HSE06": 0.66, "DD-r²SCAN": 0.66, "HISS": 0.84, "r²SCAN": 0.48}, "doubts_on_the_cross_section": "An attractive centre often captures much faster through its hydrogen-like states.", "direct_multiphonon_cross_section_at_300_K_cm²": {"HSE06": 3.6e-16, "DD-r²SCAN": 2.7e-16, "HISS": 8.3e-18, "r²SCAN": 3.5e-15}, "its_range_among_the_hybrids_in_decades": 1.6, "in_HSE06": {"coupling_eV_per_u½Å": 0.0056, "coupling_taken_at": "Ta_i(+1)", "Sommerfeld_factor_at_300_K": 5.9, "coefficient_at_300_K_cm³_per_s": 1.7e-08, "cross_section_cm²": {"150 K": 6.3e-17, "450 K": 6.7e-16}, "its_activation_energy_near_300_K_eV": 0.05}}, "hole_capture": {"reaction": "Ta_i(+1) + h⁺ → Ta_i(+2)", "centre": "repulsive", "energy_released_eV": {"HSE06": 0.88, "DD-r²SCAN": 0.88, "HISS": 1.1, "r²SCAN": 0.65}, "barrier_on_the_curves_eV": {"HSE06": 0.76, "DD-r²SCAN": 0.8, "HISS": 1.16, "r²SCAN": 0.39}, "Marcus's_barrier_eV": {"HSE06": 0.61, "DD-r²SCAN": 0.63, "HISS": 0.89, "r²SCAN": 0.33}, "emitted_light_eV": {"HSE06": 0.68, "DD-r²SCAN": 0.69, "HISS": 0.87, "r²SCAN": 0.48}, "its_width_at_0_K_eV": {"HSE06": 0.14, "DD-r²SCAN": 0.13, "HISS": 0.15, "r²SCAN": 0.13}, "absorbed_light_that_frees_the_carrier_eV": {"HSE06": 1.07, "DD-r²SCAN": 1.06, "HISS": 1.31, "r²SCAN": 0.82}, "doubts_on_the_cross_section": "In HSE06 the capture releases over three times its relaxation energy, where one vibration gives far too little, and other routes usually take over.", "direct_multiphonon_cross_section_at_300_K_cm²": {"HSE06": "under 1e-24", "DD-r²SCAN": "under 1e-24", "HISS": "under 1e-24", "r²SCAN": 1.6e-21}, "in_HSE06": {"coupling_eV_per_u½Å": 0.0023, "coupling_taken_at": "Ta_i(+2)", "Sommerfeld_factor_at_300_K": 0.13}}, "agreement_between_methods": {"the_level_lies": {"in the gap's upper half": "HSE06, DD-r²SCAN, HISS and r²SCAN"}, "the_lower_barrier_on_the_curves_is": {"the electron's": "HSE06, DD-r²SCAN, HISS and r²SCAN"}, "the_electron's_capture_is": {"inverted": "HSE06, DD-r²SCAN, HISS and r²SCAN"}, "the_hole's_capture_is": {"inverted": "HSE06, DD-r²SCAN, HISS and r²SCAN"}, "range_of_λ_among_the_hybrids_as_percent_of_its_mean": 16}, "atoms_in_HSE06": {"orbital_that_takes_the_carrier": "By Löwdin's projections at x = 0.5 and one k-point, which can make like atoms differ, it has 50% on Ta1 (mostly d), 8% on As3 (mostly p), 8% on As1 (mostly p) and 8% on As2 (mostly p), and 3% on the half of the atoms that is furthest from the defect.", "bonds_and_near_distances_that_change_most_Å_from_+2_to_+1": ["Ga3–Ta1 2.679 → 2.522", "Ga1–As1 2.540 → 2.463", "Ga2–As2 2.539 → 2.463", "As3–Ga4 2.539 → 2.463", "Ga3–As2 2.541 → 2.606", "Ga3–As1 2.541 → 2.606"], "columns": "atom | place at x = 0, in Å from the defect's middle | move to x = 1, in Å | moments at x = 0 and 1, in μB | Bader charges likewise", "nearest_atoms": ["Ta1 | 0.00 0.00 0.00 | -0.05 0.05 -0.05 | 1.70 1.16 | 1.04 0.92", "Ga1 | 1.55 -1.55 -1.55 | -0.03 0.03 -0.04 | 0.07 0.05 | 0.69 0.71", "Ga2 | 1.55 1.55 1.55 | -0.03 0.04 -0.03 | 0.07 0.05 | 0.69 0.71", "Ga3 | -1.55 1.55 -1.55 | 0.04 -0.04 0.04 | 0.07 0.02 | 0.69 0.59", "Ga4 | -1.55 -1.55 1.55 | -0.04 0.03 -0.03 | 0.07 0.05 | 0.69 0.71", "As1 | 0.00 0.00 -2.84 | 0.05 -0.05 -0.07 | 0.11 0.04 | -0.88 -0.89", "As2 | 0.00 2.84 0.00 | 0.05 0.07 0.05 | 0.11 0.04 | -0.88 -0.89", "As3 | -2.84 0.00 0.00 | -0.07 -0.05 0.05 | 0.11 0.04 | -0.88 -0.89", "As4 | 2.84 0.00 0.00 | -0.05 0.01 -0.01 | 0.11 0.09 | -0.88 -0.88", "As5 | 0.00 0.00 2.84 | -0.01 0.01 -0.05 | 0.11 0.09 | -0.88 -0.88", "As6 | 0.00 -2.84 0.00 | -0.01 0.05 -0.01 | 0.11 0.09 | -0.88 -0.88"]}, "curves_in_HSE06": {"columns": "x | Q in u½Å | the cell's energy in eV above its own minimum, of Ta_i(+2) | of Ta_i(+1). Brackets mark a point that the curve leaves out, as one charge's electrons are changing their state there or before it, and a dash one that wasn't obtained.", "points": ["-4.40 | -11.68 | 2.611 | –", "-3.25 | -8.63 | 1.416 | –", "-2.06 | -5.46 | 0.577 | –", "-0.91 | -2.40 | 0.120 | (0.298)", "0.00 | 0.00 | 0.000 | 0.175", "0.25 | 0.66 | 0.010 | 0.105", "0.50 | 1.33 | 0.043 | 0.049", "0.75 | 1.99 | 0.100 | 0.013", "1.00 | 2.65 | 0.185 | 0.000", "1.83 | 4.85 | 0.699 | 0.177", "2.49 | 6.60 | 1.424 | 0.641", "3.11 | 8.26 | 2.451 | 1.436", "3.72 | 9.88 | 3.853 | 2.640"]}, "host_crystal": {"primitive_cell_Å": ["2.8340 -2.8341 0.0000", "-2.8340 0.0000 -2.8340", "2.8340 2.8341 0.0000"], "supercell_matrix": [[3, 6, 3], [3, 0, 3], [3, 0, -3]], "nearest_image_Å": 17, "means_over_directions_in_r²SCAN": {"optical_permittivity": 11.67, "static_permittivity": 13.6, "mean_longitudinal_optical_phonon_meV": 36}, "masses_of_one_band_and_valley_in_HSE06": {"electron": {"density_of_states": 0.061, "harmonic_mean": 0.061}, "hole": {"density_of_states": 0.58, "harmonic_mean": 0.13}}}, "notes_on_the_results": {"notes_with_values_in_HSE06_unless_they_name_another_method": ["In this host bonds that should be equal can come out slightly unequal. "]}, "run_times": ["HSE06 relaxation and search for lower electronic states in our DFT code, 3 runs (217 atoms): 34 to 46 s each on one H100.", "HSE06 in our DFT code: both charges' relaxations, the points of both curves, and the searches for lower electronic states (217 atoms): 344 s on one H100.", "HSE06 relaxation of the perfect supercell, and band edges in the primitive cell, in our DFT code (216 atoms): 13 s on one H200.", "HSE06 electron–phonon couplings with the band edges in our DFT code (217 atoms): 229 s on one H100.", "DD-r²SCAN in our DFT code: both charges' relaxations, the points of both curves, and the searches for lower electronic states (217 atoms): 491 s on one H100.", "DD-r²SCAN relaxation of the perfect supercell, and band edges in the primitive cell, in our DFT code (216 atoms): 17 s on one H100.", "HISS in our DFT code: both charges' relaxations, the points of both curves, and the searches for lower electronic states (217 atoms): 462 s on one H100.", "HISS relaxation of the perfect supercell, and band edges in the primitive cell, in our DFT code (216 atoms): 24 s on one H100.", "r²SCAN in our DFT code: both charges' relaxations, the points of both curves, and the searches for lower electronic states (217 atoms): 2,661 s on 32 vCPUs (AMD EPYC 9755).", "r²SCAN relaxation of the perfect supercell, and band edges in the primitive cell, in our DFT code (216 atoms): 34 s on 32 vCPUs (AMD EPYC)."]}